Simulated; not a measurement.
{"formula": "RbKLi2S2", "space_group": "P4mm", "property": "orbital make-up of the electronic states", "method": {"name": "r²SCAN, with Löwdin's projections of the states", "program": "our DFT code", "known_error": "In our tests on 61 crystals, our DFT code and VASP agreed within 0.05 eV on a centre and 1 point on a share nine times in ten, but another choice of orbitals often changes a share by 10 to 60% of itself, and typically moves a centre by 0.1 eV, or by 0.3 for an early metal's d and 0.7 for a metal's p."}, "notes": ["Our DFT code projects the states on free atoms' orbitals, made orthogonal by Löwdin's method, and our own script averages over energy, so counts and shares are approximate.", "A shell's centre is the mean energy of the middle 80% of its filled states, over all its element's atoms, and its marks are the means around their 10% and 90% points. Its count includes its share of the bonds, so a formally empty shell has one too.", "Energies are from the valence-band top, and states are counted down to −17 eV. A shell may have gaps between its marks, so its centre is a mean and needn't be a level. Weight in a distant band can pull a mark far out, and the centre too.", "The shares of the highest filled and the lowest empty state are means over any states that are degenerate with them. Those within 0.3 eV can differ, since a flatter band nearby can outweigh that state.", "These states are calculated without spin–orbit coupling, which would split Rb 4p.", "The remaining notes are on the crystal's structure and ground state.", "The gap in r²SCAN is typically 20 to 30% too narrow, by our tests."], "caution": "Some of these results are doubtful; see the notes after them.", "values": {"filled_shells": {"Rb 4p": {"electrons_per_atom": 6.0, "centre_eV": -10.51, "lower_mark_eV": -11.1, "upper_mark_eV": -10.0}, "K 3p": {"electrons_per_atom": 6.0, "centre_eV": -13.54, "lower_mark_eV": -13.6, "upper_mark_eV": -13.5}, "S 3p": {"electrons_per_atom": 5.4, "centre_eV": -0.94, "lower_mark_eV": -1.7, "upper_mark_eV": -0.3}}, "shares_within_0.3_eV_of_the_valence_band_top_percent": {"S 3p": 96, "the rest": 4}, "shares_within_0.3_eV_of_the_conduction_band_bottom_percent": {"S 3p": 6, "the rest": 94}, "shares_of_the_highest_filled_state_percent": {"S 3p": 98, "the rest": 2}, "shares_of_the_lowest_empty_state_percent": {"S 3p": 2, "the rest": 98}}, "structure": {"cell": {"a": 4.358, "c": 7.16}, "sites": [["Rb", "1a", 0, 0, 0], ["K", "1b", 0.5, 0.5, 0.3233], ["Li", "2c", 0.5, 0, 0.6526], ["S", "1a", 0, 0, 0.4696], ["S", "1b", 0.5, 0.5, 0.8299]], "relaxed_in": "r²SCAN", "starting_structure": "a calculated one from the Open Quantum Materials Database"}, "ground_state": {"method": "r²SCAN", "program": "our DFT code", "energy_above_hull_meV_per_atom": 5, "magnetic_order": "none"}, "notes_on_the_results": {"notes": ["The highest energy at which Rb 4p holds most of the states is −9.88 eV, and the next band begins 7.80 eV above that. The highest energy at which K 3p holds most of the states is −13.43 eV, and the next band begins 2.05 eV above that.", "The rest of the states lies in shells that aren't named, such as most elements' outer s, or in no orbital, as between the atoms. At the conduction-band bottom it is so large that the named shells are a poor description. Most metals' empty p shells aren't projected on, so their neighbours' counts and shares take in part of that weight."]}, "run_times": {"this_property": ["Our DFT code, r²SCAN single point with density of states (6 atoms, 144 k-points, 1,352-point k-mesh for the density of states): 39 s on 4 vCPUs (Intel Xeon)."]}}